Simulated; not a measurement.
{"subject": "Diffusion of one Pt adatom on W(100)", "series": ["Adatoms on W(100), in which the adatom changes", "Pt adatoms on metals' bcc (100) faces, in which the substrate's metal changes"], "substrate": "The cell has W₉₆ and one adatom, in 12.65 × 12.65 Å at 90°, and is 23.4 Å high. It was cut from the bcc crystal (a = 3.162 Å in r²SCAN+rVV10), and its lowest 32 atoms are held. The clean slab was relaxed in each semilocal method, also from one random shake, after which it distorted by up to 0.27 Å in r²SCAN+rVV10 (which lowers the cell by 1.60 eV). Each method keeps its own lowest structure, and the others' began from r²SCAN+rVV10's. No other reconstruction was tried, whatever the real face does.", "method": {"r²SCAN+rVV10": "Plane-wave PAW in the DFT code, with a cutoff of 570 eV (the middle of a smooth one), 3 × 3 k-points centred on Γ, Gaussian smearing of 0.15 eV extrapolated to zero, and a dipole correction. Sites and saddles were run without spin, unless a test of each found a lower magnetic state. Each site and saddle is converged to 0.03 eV/Å on DFT's own forces, and each saddle's DFT curvature along its path is negative or nearly zero, unless a doubt says otherwise. Forces had an SCF tolerance of 1e-6 eV an atom, which is looser than the default. Each energy had the default, and the program's search for lower electronic states. In a magnetic slab that search keeps the order of the slab's moments.", "PBEsol": "Converged in the same way at its own lattice constant (-0.2%), with a cutoff of 420 eV. Its points began at r²SCAN+rVV10's, and it had no search of its own for other sites or paths.", "RPBE": "Converged in the same way at its own lattice constant (+1.1%), with a cutoff of 420 eV. r²SCAN+rVV10's points didn't give its barriers, so it had a search of its own, from those paths.", "search": "The learned potential PET-MAD-S v1.6.0, corrected to this case's 44 r²SCAN+rVV10 points, proposed the structures. From 9 unlike places it found 1 site and traced 2 paths between sites, and 3 exchanges with one surface atom, of which DFT followed the lowest if it came within about 0.6 eV of the hops. Every energy here is DFT's, but which sites a saddle joins, and the stability of each point in other directions, rest on that corrected potential.", "left_out": "The energies have no zero-point or thermal part, and no spin–orbit coupling. The cell is neutral, and the surface has no defects but those named."}, "known_errors": ["Against 87 measured barriers on flat faces, mostly of metals, r²SCAN+rVV10's median error is 26% (0.08 eV), more often too high than too low, which misses our mark of 20%. Between cases that share an adatom or a substrate and differ by over 0.1 eV, it has the right order in 169 of 186 pairs, with a mean error of 47% of the mean difference. The measurements have errors too, and those of different laboratories sometimes differ severalfold. On the 67 that all three have, the median errors are 25% in r²SCAN+rVV10, 26% in PBEsol and 19% in RPBE.", "Against 26 measured adsorption energies of metal atoms, nearly all on metals, r²SCAN+rVV10's median error is 26% (0.53 eV; always guessing the measured median gives 15%), and it binds too strongly in 21. That misses our mark of 10%.", "A harder search from other starts, begun on another potential, was made for 24 random cases of this sort. It changed none of 31 barriers by over 0.03 eV, and 2 more had a value in only one of the searches. Rearranged structures are only met by chance, and it met one over 0.1 eV below the usual search's lowest in 1 of those cases. In one its lowest site was 1.6 eV (20%) higher.", "In 15 random cases on flat metals, two more layers with a finer k-mesh and more vacuum changed barriers by a mean of 0.01 eV (2% of their mean size) and at most 0.03 eV, and adsorption energies by a mean of 0.04 eV (1% or less of their mean size) and at most 0.14 eV. In 1 case the larger cell gave no barrier. In one more the two cells' lowest sites were unlike structures, 2.8 eV apart.", "In 11 random cases on flat metals, a wider cell changed barriers by a mean of 0.01 eV (3% of their mean size) and at most 0.07 eV, and adsorption energies by a mean of 0.04 eV (1% of their mean size) and at most 0.11 eV. In one more the two cells' lowest sites were unlike structures, 1.1 eV apart."], "meanings": "An adsorption energy is from the clean slab and the free atom, and is negative where the atom binds. A barrier for hopping is the highest saddle on the lowest route that was found from the adatom's lowest site to a copy of it, less that site's energy. A structure counts as rearranged, and not as a site, if an atom of the slab has left its place, or if the adatom lies over 2 Å below where it would touch the slab from above (by covalent radii). In an exchange the adatom takes a surface atom's place, and that atom becomes the adatom. Its barrier also counts from the lowest site.", "doubts": ["Some of these results are doubtful; see the notes after them."], "energies_eV": {"barrier for hopping, in the easiest direction": {"r²SCAN+rVV10": 0.842, "PBEsol": 1.021, "RPBE": 0.665}, "barrier for hopping, in any other direction": {"r²SCAN+rVV10": 0.888, "PBEsol": 1.063, "RPBE": 0.682}, "barrier for exchange with a surface atom": {"r²SCAN+rVV10": 1.379, "PBEsol": 1.234, "RPBE": 1.258}, "adsorption energy": {"r²SCAN+rVV10": -7.254, "PBEsol": -7.582, "RPBE": -6.157}}, "agreement_between_methods": ["The barrier for hopping spans 0.356 eV among these 3 methods, or 42% of their mean size.", "The adsorption energy spans 1.425 eV among these 3 methods, or 20% of their mean size.", "Of the easiest hop and exchange, the easiest hop is lower in r²SCAN+rVV10, PBEsol and RPBE.", "They agree on the sign of each energy that more than one of them gives."], "rates_per_second": {"about": "At 25, 100, 250 and 400 °C, for crossing one copy of that saddle from the site that its barrier counts from, by transition-state theory with no tunnelling or recrossing. Every method takes r²SCAN+rVV10's prefactors, which treat the adatom alone, on a held slab, as a quantum harmonic oscillator. The prefactors haven't been checked against measurements, and an error of 0.1 eV in a barrier changes a rate 49-fold at 25 °C and 5.6-fold at 400 °C.", "hopping, in the easiest direction": {"prefactor": "1.5e12, 1.5e12, 1.5e12, 1.5e12 (from vibrations of 2.1, 2.6 and 3.2 THz at the site, and 2.6 and 4.5 THz across the saddle)", "r²SCAN+rVV10": "8.9e-3, 6.5e0, 1.2e4, 7.6e5", "PBEsol": "8.4e-6, 2.5e-2, 2.2e2, 3.5e4", "RPBE": "8.7e0, 1.6e3, 6.0e5, 1.6e7", "fastest_over_slowest": "1.0e6, 6.4e4, 2.7e3, 4.6e2"}, "hopping, in any other direction": {"prefactor": "1.5e12, 1.5e12, 1.5e12, 1.5e12 (from vibrations of 2.1, 2.6 and 3.2 THz at the site, and 2.5 and 4.7 THz across the saddle)", "r²SCAN+rVV10": "1.5e-3, 1.6e0, 4.3e3, 3.4e5", "PBEsol": "1.6e-6, 6.7e-3, 8.8e1, 1.7e4", "RPBE": "4.5e0, 9.4e2, 4.1e5, 1.2e7", "fastest_over_slowest": "2.8e6, 1.4e5, 4.7e3, 7.1e2"}, "exchange with a surface atom": {"prefactor": "1.5e12, 1.5e12, 1.5e12, 1.5e12 (assumed to be that for hopping in the easiest direction, so these rates may be tenfold off or more)", "r²SCAN+rVV10": "7.4e-12, 3.6e-7, 7.9e-2, 7.2e1", "PBEsol": "2.1e-9, 3.3e-5, 2.0e0, 8.8e2", "RPBE": "8.2e-10, 1.6e-5, 1.2e0, 5.8e2", "fastest_over_slowest": "2.8e2, 91, 25, 12"}}, "routes_in_r²SCAN+rVV10": {"barrier for hopping, in the easiest direction": "On the corrected potential the route has 2 moves, of 2.7 and 2.7 Å, and advances by (-3.2, -3.2) Å.", "barrier for hopping, in any other direction": "On the corrected potential the route has 2 moves, of 3.7 and 2.7 Å, and advances by (3.2, -3.2) Å.", "barrier for exchange with a surface atom": "On the corrected potential the W atom that is pushed out ends 4.9 Å from where the adatom was."}, "sites_and_saddles_in_r²SCAN+rVV10": {"lowest site": {"place": "a fourfold hollow", "nearest_neighbours_A": "1 W at 2.57, 2 W at 2.68, 1 W at 2.77, 1 W at 2.91", "height_over_the_clean_slab's_outermost_atom_A": 1.4, "most_displaced_atom_of_the_slab": "W, by 0.07 Å", "adatom's_Bader_charge_e": -1.01, "adatom's_Hirshfeld_moment_muB": -0.01, "cell's_moment_muB": 13.54, "change_in_the_work_function_eV": 0.08, "atoms_around_the_adatom_A": "Pt 0.00 0.00 0.00; W 1.55 -1.55 -1.34; W 1.12 2.02 -1.37; W -2.02 -1.12 -1.37; W -1.69 1.69 -1.41; W -0.23 0.23 -2.90; W 2.88 0.28 -2.87; W -0.28 -2.88 -2.87"}, "saddle of the hop in the easiest direction": {"energy_over_the_lowest_site_eV": 0.842, "place": "a bridge", "nearest_neighbours_A": "2 W at 2.48", "height_over_the_clean_slab's_outermost_atom_A": 1.97, "most_displaced_atom_of_the_slab": "W, by 0.21 Å", "adatom's_Bader_charge_e": -0.82, "adatom's_Hirshfeld_moment_muB": 0.0, "cell's_moment_muB": 0.14, "change_in_the_work_function_eV": -0.05, "adatom's_rough_share_of_the_motion_along_the_path": 0.97, "atoms_around_the_adatom_A": "Pt 0.00 0.00 0.00; W 0.16 -1.57 -1.91; W -0.16 1.58 -1.91; W 2.87 -1.39 -1.94; W -2.87 1.40 -1.94; W -1.57 -0.03 -3.51; W 1.57 0.03 -3.51; W -3.33 -1.41 -1.97; W 3.33 1.42 -1.97"}, "saddle of the hop in another direction": {"energy_over_the_lowest_site_eV": 0.888, "place": "a bridge", "nearest_neighbours_A": "2 W at 2.47", "height_over_the_clean_slab's_outermost_atom_A": 2.06, "most_displaced_atom_of_the_slab": "W, by 0.07 Å", "adatom's_Bader_charge_e": -0.8, "adatom's_Hirshfeld_moment_muB": 0.0, "cell's_moment_muB": 0.48, "change_in_the_work_function_eV": -0.04, "adatom's_rough_share_of_the_motion_along_the_path": 0.98, "atoms_around_the_adatom_A": "Pt 0.00 0.00 0.00; W -0.15 -1.43 -2.00; W 0.16 1.43 -2.00; W -1.59 0.01 -3.55; W 1.61 -0.02 -3.55; W -2.93 -1.77 -2.05; W 2.94 1.77 -2.05"}, "saddle of the exchange": {"energy_over_the_lowest_site_eV": 1.379, "nearest_neighbours_A": "1 W at 2.58, 2 W at 2.59, 1 W at 2.65", "height_over_the_clean_slab's_outermost_atom_A": 1.02, "most_displaced_atom_of_the_slab": "W, by 1.55 Å, with its neighbours 1 W at 2.43, 1 Pt at 2.58, 2 W at 2.67 Å", "adatom's_Bader_charge_e": -1.08, "adatom's_Hirshfeld_moment_muB": 0.0, "cell's_moment_muB": 13.25, "change_in_the_work_function_eV": 0.1, "adatom's_rough_share_of_the_motion_along_the_path": 0.38, "atoms_around_the_adatom_A": "Pt 0.00 0.00 0.00; W 1.79 -1.80 -0.46; W 1.02 2.15 -1.02; W -2.15 -1.02 -1.02; W -0.60 0.60 -2.51; W -2.38 2.38 -1.00; W 2.52 0.58 -2.48; W -0.59 -2.52 -2.48"}, "end of the exchange": {"nearest_neighbours_A": "1 W at 2.67, 3 W at 2.72, 1 W at 2.74, 2 W at 3.03, 1 W at 3.10, 2 W at 3.14", "height_over_the_clean_slab's_outermost_atom_A": 0.05, "most_displaced_atom_of_the_slab": "W, by 2.95 Å, with its neighbours 1 W at 2.50, 1 W at 2.54, 1 W at 2.55, 1 Pt at 2.67, 1 W at 2.95 Å", "place": "in the place of the atom that it pushed out", "adatom's_Bader_charge_e": -1.1, "adatom's_Hirshfeld_moment_muB": 0.01, "cell's_moment_muB": 0.32, "change_in_the_work_function_eV": -0.32, "atoms_around_the_adatom_A": "Pt 0.00 0.00 0.00; W 1.62 -1.62 1.36; W 1.58 1.63 -1.51; W -1.63 -1.58 -1.51; W 1.57 -1.57 -1.59; W -1.62 1.62 -1.51; W 0.02 3.03 -0.09; W -3.03 -0.02 -0.09; W -0.02 0.02 -3.10; W 0.13 -3.14 -0.03; W 3.14 -0.13 -0.03"}}, "in_the_other_searches": {"RPBE": {"lowest site": {"place": "a fourfold hollow", "nearest_neighbours_A": "1 W at 2.63, 2 W at 2.73, 1 W at 2.81, 1 W at 3.01", "size_of_the_adatom's_moment_muB": 0.0}, "saddle of the easiest hop": {"place": "a bridge", "nearest_neighbours_A": "2 W at 2.51", "size_of_the_adatom's_moment_muB": 0.0}}}, "clean_surface": {"work_function_eV": {"r²SCAN+rVV10": 4.43, "PBEsol": 4.42, "RPBE": 4.17}, "top_layer's_d_band_centre_from_the_Fermi_level_eV": {"r²SCAN+rVV10": {"W": 0.11}}, "largest_Hirshfeld_moment_of_an_atom_muB": {"r²SCAN+rVV10": 0.46, "PBEsol": 0.0, "RPBE": 0.0}}, "free_atom": {"moment_muB": {"r²SCAN+rVV10": 2.0, "PBEsol": 2.0, "RPBE": 2.0}, "has_fractional_occupations_in": ["PBEsol"]}, "notes_on_the_results": {"doubts": ["The separate search in RPBE gave a lower barrier for hopping in the easiest direction. Its saddle isn't quite r²SCAN+rVV10's, so the difference may be a missed path's, and not the functional's.", "For the clean slab, the program warned in r²SCAN+rVV10 that a lower electronic state was seen but not reached.", "The clean slab is magnetic in r²SCAN+rVV10 (up to 0.46 μB on an atom), but not in PBEsol and RPBE. That magnetism may be an error of the functional, which its values then carry."]}, "run_times": ["r²SCAN+rVV10 relaxation of a bulk metal in the DFT code (1 atoms): 9 s on 8 vCPUs (AMD EPYC).", "r²SCAN+rVV10 relaxation of a clean slab (96 atoms): 1,709 s on 16 vCPUs (AMD EPYC).", "search for sites and paths on the learned potential PET-MAD-S v1.6.0 (97 atoms): 364 s on 8 vCPUs (Intel Xeon).", "r²SCAN+rVV10 single points that steer the search in the DFT code, 6 runs (97 atoms): 184 to 804 s each on 16 vCPUs (AMD EPYC, Intel Xeon, Intel Xeon 6975P-C).", "search for sites and paths on the learned potential PET-MAD-S v1.6.0, corrected to the DFT points so far, 7 runs (97 atoms): 198 to 8,718 s each on 8 vCPUs (AMD EPYC, Intel Xeon).", "r²SCAN+rVV10 points that settle a minimum, and its search for lower states, in the DFT code, 4 runs (97 atoms): 93 to 369 s each on one H100.", "r²SCAN+rVV10 points that settle a saddle, and its search for lower states, in the DFT code, 5 runs (97 atoms): 49 to 476 s each on one H100.", "r²SCAN+rVV10 single points that steer the search in the DFT code (97 atoms): 15 s on one H100.", "r²SCAN+rVV10 single point of a clean slab, with the search for lower states, in the DFT code (96 atoms): 188 s on one H100.", "r²SCAN+rVV10 states of a free atom in the DFT code (1 atoms): 323 s on 8 vCPUs (AMD EPYC).", "r²SCAN+rVV10 single points for the adatom's vibrations in the DFT code, 3 runs (97 atoms): 64 to 92 s each on one H100.", "PBEsol relaxation of a bulk metal in the DFT code (1 atoms): 8 s on 8 vCPUs (AMD EPYC).", "PBEsol relaxation of a clean slab, 2 runs (96 atoms): 51 to 537 s each on 16 vCPUs (AMD EPYC).", "PBEsol single point of a clean slab, with the search for lower states, in the DFT code (96 atoms): 509 s on 16 vCPUs (AMD EPYC).", "PBEsol states of a free atom in the DFT code (1 atoms): 16 s on 8 vCPUs (AMD EPYC).", "PBEsol points that settle a saddle, and its search for lower states, in the DFT code, 3 runs (97 atoms): 44 to 80 s each on one H100.", "PBEsol points that settle a minimum, and its search for lower states, in the DFT code, 2 runs (97 atoms): 49 to 56 s each on one H100.", "RPBE relaxation of a bulk metal in the DFT code (1 atoms): 7 s on 8 vCPUs (AMD EPYC).", "RPBE relaxation of a clean slab, 2 runs (96 atoms): 40 to 506 s each on 16 vCPUs (AMD EPYC).", "RPBE single point of a clean slab, with the search for lower states, in the DFT code (96 atoms): 444 s on 16 vCPUs (AMD EPYC).", "RPBE states of a free atom in the DFT code (1 atoms): 24 s on 8 vCPUs (AMD EPYC).", "RPBE points that settle a saddle, and its search for lower states, in the DFT code, 14 runs (97 atoms): 46 to 124 s each on one H100.", "RPBE points that settle a minimum, and its search for lower states, in the DFT code, 7 runs (97 atoms): 45 to 79 s each on one H100.", "RPBE single points that steer the search in the DFT code, 10 runs (97 atoms): 11 to 24 s each on one H100.", "search for sites and paths on the learned potential PET-MAD-S v1.6.0, corrected to the DFT points so far, 10 runs (97 atoms): 1,229 to 4,179 s each on 16 vCPUs (AMD EPYC, Intel Xeon)."]}